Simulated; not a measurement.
{"material": "amorphous Si₇₃C₂₇ at 2.223 g/cm³", "family": "covalent amorphous films", "design": {"base": "Si", "second": "C", "second_percent": 27, "third": null, "third_percent": 0, "fourth": null, "fourth_percent": 0, "packing": 91}, "nominal_atomic_percent": {"C": 27.0, "Si": 73.0}, "method": "One cell of this glass, which learned potentials quenched from the melt and DFT then relaxed. One cell's values scatter about the glass's. Springs hindered gas molecules from forming while it was hot, and where there is Si they also hinder any O from bonding to C or H. The density is an input. So fast a quench leaves far more dangling bonds than a real film has, and the composition may really crystallise or unmix. VASP then calculated the cells in r²SCAN+rVV10 at one k-point, without spin. A cell counts as relaxed if no force is over 0.15 eV/Å. A learned potential proposes how the ions follow a strain or a field, and directions in which it slides are pinned. That can leave one cell's modulus a fifth too high. The moduli are Voigt's averages, an upper bound. Neighbours are counted within 0.4 Å of the sum of their covalent radii but not across four-membered rings, and their means are over the atoms other than hydrogen. The mean bond length averages each kind of bond's median, and leaves out bonds to hydrogen. The formation energy is from the elements' crystals and molecules, whose runs had their own cutoff and k-meshes, with no correction. The electrons' responses are plain r²SCAN's. The spectrum is of independent electrons on a finer mesh, with the empty bands raised by HSE06's shift. The index is at 633 nm, from ε∞ in a finite field, with that spectrum's dispersion. A defect's absorption can pull a cell's index below √ε∞.", "check_against_measurements": {"summary": "Against measurements on deposited films, at their measured densities, this method's mean error, and its root-mean-square error in a change, were: Young's modulus 15% high and 31% (9 cases, and 4 with no value); index 31% high and 76% (10 cases, and 7 with no value); dielectric constant κ 4% low and 23% (13 cases, and 1 with no value). Over amorphous materials of all sorts, they were 1% high and 2% for 50 bond lengths, and 1% high and 13% for 53 coordination numbers. The index did no better than predicting no change. No formation energy or thermal conductivity was compared.", "properties": {"Young's modulus": {"bar": "missed, with an error in a change of 31%, against a bar of 22% and 143% for predicting no change", "least_change_taken_as_resolved": "37%"}, "dielectric constant κ": {"bar": "missed, with an error in a change of 23%, against a bar of 15% and 40% for predicting no change", "least_change_taken_as_resolved": "27%"}, "mean bond length": {"bar": "missed, with an error in a change of 2.7% among films, against a bar of 2% and 22% for predicting no change", "least_change_taken_as_resolved": "4%"}, "mean coordination number": {"bar": "missed, with an error in a change of 13% (15% among films), against a bar of 10% and 69% for predicting no change", "least_change_taken_as_resolved": "17%"}}, "failed": {"refractive index": "an error in a change of 76%, against a bar of 3.5% and 18% for predicting no change"}}, "atoms_in_the_cell": {"C": 27, "Si": 73}, "density_g_per_cm3": 2.223, "youngs_modulus_gpa": 130.039, "mean_coordination": 3.9, "mean_bond_length_angstrom": 2.145, "formation_energy_ev_per_atom": 0.304, "pressure_gpa": -5.752, "bulk_modulus_gpa": 63.175, "shear_modulus_gpa": 56.2, "failures": [], "structure_from_the_learned_potential": {"cubic_cell_side_angstrom": 12.105, "positions_angstrom": {"C": [[0.586, 9.049, 9.868], [8.046, 9.027, 0.724], [4.685, 5.698, 6.187], [6.838, 7.431, 3.11], [11.299, 10.539, 7.576], [3.276, 8.367, 6.867], [3.769, 0.948, 2.146], [11.433, 10.433, 4.015], [3.825, 9.265, 9.859], [5.919, 7.49, 8.412], [2.264, 11.262, 7.864], [3.38, 10.554, 0.499], [6.117, 8.344, 5.534], [9.04, 0.022, 8.628], [9.924, 10.932, 1.326], [6.752, 10.883, 10.611], [6.508, 11.645, 1.539], [3.652, 7.658, 0.799], [4.16, 0.112, 9.904], [4.546, 9.964, 3.224], [1.656, 8.833, 2.681], [3.881, 7.063, 3.822], [9.39, 12.088, 5.739], [5.485, 10.531, 7.556], [8.034, 10.132, 3.672], [8.493, 9.236, 7.312], [3.598, 5.891, 8.951]], "Si": [[5.508, 3.431, 10.412], [5.306, 4.329, 1.735], [6.242, 3.534, 8.173], [4.236, 9.075, 11.774], [3.268, 10.819, 4.525], [11.235, 12.042, 5.061], [5.203, 10.755, 9.434], [12.006, 1.787, 8.255], [8.227, 1.928, 0.602], [10.351, 7.58, 2.438], [9.01, 8.802, 9.115], [2.013, 3.441, 11.497], [7.08, 1.04, 2.636], [6.943, 3.87, 0.104], [5.471, 6.103, 3.296], [3.525, 8.42, 2.616], [6.685, 0.214, 11.895], [7.371, 6.996, 4.973], [2.831, 11.704, 11.209], [0.453, 11.758, 7.187], [4.657, 6.131, 0.332], [0.723, 7.155, 2.47], [6.172, 4.901, 5.242], [8.594, 3.105, 7.972], [8.381, 0.922, 7.113], [7.055, 6.153, 11.876], [4.983, 2.251, 2.89], [5.261, 5.708, 7.934], [3.757, 5.023, 10.636], [8.554, 10.972, 10.002], [11.904, 9.779, 11.433], [9.845, 9.267, 4.066], [11.558, 7.36, 6.979], [10.007, 9.105, 0.7], [1.483, 9.893, 1.079], [0.935, 7.228, 10.245], [6.287, 12.026, 6.536], [6.662, 9.225, 11.524], [4.456, 7.452, 5.61], [2.112, 10.184, 9.535], [1.865, 2.65, 9.218], [9.908, 1.581, 9.362], [3.858, 2.576, 4.974], [4.86, 1.354, 11.073], [6.34, 9.143, 3.851], [10.242, 11.523, 11.659], [7.121, 7.553, 9.924], [2.955, 1.503, 0.48], [7.962, 7.365, 1.621], [0.048, 5.648, 8.493], [1.782, 7.427, 0.356], [4.592, 11.29, 1.844], [1.538, 7.965, 5.946], [3.217, 0.79, 8.453], [2.622, 0.883, 3.689], [10.841, 3.759, 7.71], [2.181, 6.32, 4.312], [0.403, 2.262, 0.775], [7.874, 11.773, 4.613], [11.361, 9.041, 8.567], [3.624, 10.269, 6.816], [3.977, 7.799, 8.646], [9.364, 8.072, 6.022], [9.561, 10.858, 7.235], [0.279, 1.206, 3.004], [4.876, 1.77, 6.941], [6.559, 8.944, 7.219], [3.114, 4.692, 5.812], [11.55, 11.192, 2.27], [2.252, 4.796, 8.078], [8.069, 10.536, 1.843], [10.401, 1.739, 11.718], [1.133, 9.66, 4.297]]}}, "structure_relaxed_by_dft": {"cubic_cell_side_angstrom": 12.105, "positions_angstrom": {"C": [[0.635, 9.038, 9.859], [8.046, 9.032, 0.728], [4.704, 5.691, 6.185], [6.858, 7.417, 3.125], [11.314, 10.532, 7.58], [3.276, 8.369, 6.861], [3.757, 0.956, 2.133], [11.44, 10.428, 4.014], [3.841, 9.274, 9.86], [5.926, 7.488, 8.415], [2.27, 11.282, 7.846], [3.347, 10.567, 0.507], [6.13, 8.34, 5.545], [9.028, 12.098, 8.667], [9.941, 10.939, 1.329], [6.744, 10.892, 10.626], [6.507, 11.659, 1.547], [3.629, 7.672, 0.794], [4.168, 0.107, 9.893], [4.548, 9.957, 3.225], [1.645, 8.802, 2.653], [3.892, 7.047, 3.824], [9.381, 12.073, 5.757], [5.488, 10.53, 7.55], [8.046, 10.119, 3.678], [8.501, 9.235, 7.346], [3.606, 5.892, 8.924]], "Si": [[5.459, 3.433, 10.379], [5.265, 4.349, 1.713], [6.245, 3.533, 8.148], [4.213, 9.095, 11.783], [3.259, 10.807, 4.516], [11.241, 12.014, 5.107], [5.208, 10.748, 9.429], [11.998, 1.837, 8.237], [8.201, 1.962, 0.58], [10.341, 7.568, 2.435], [9.049, 8.776, 9.153], [2.038, 3.439, 11.485], [7.093, 1.068, 2.642], [6.899, 3.888, 0.078], [5.505, 6.064, 3.322], [3.525, 8.405, 2.622], [6.666, 0.228, 11.906], [7.394, 6.984, 5.0], [2.827, 11.707, 11.198], [0.45, 11.782, 7.229], [4.623, 6.137, 0.325], [0.719, 7.091, 2.506], [6.224, 4.907, 5.256], [8.627, 3.091, 8.004], [8.352, 0.903, 7.153], [7.017, 6.176, 11.894], [4.971, 2.274, 2.88], [5.281, 5.705, 7.922], [3.743, 5.059, 10.612], [8.548, 10.933, 10.031], [11.925, 9.771, 11.425], [9.846, 9.261, 4.076], [11.571, 7.32, 6.952], [10.018, 9.107, 0.714], [1.455, 9.962, 1.12], [1.04, 7.212, 10.245], [6.269, 12.031, 6.537], [6.648, 9.234, 11.541], [4.471, 7.449, 5.607], [2.131, 10.204, 9.516], [1.866, 2.649, 9.185], [9.905, 1.558, 9.341], [3.839, 2.552, 4.969], [4.819, 1.368, 11.064], [6.353, 9.124, 3.858], [10.235, 11.524, 11.651], [7.113, 7.556, 9.94], [2.9, 1.485, 0.495], [7.963, 7.355, 1.625], [0.032, 5.636, 8.496], [1.748, 7.39, 0.403], [4.589, 11.29, 1.844], [1.535, 7.948, 5.936], [3.229, 0.799, 8.441], [2.612, 0.887, 3.7], [10.869, 3.843, 7.583], [2.187, 6.293, 4.325], [0.37, 2.364, 0.741], [7.876, 11.766, 4.617], [11.394, 9.009, 8.533], [3.619, 10.269, 6.807], [3.987, 7.807, 8.639], [9.384, 8.072, 6.036], [9.567, 10.857, 7.273], [0.285, 1.227, 3.004], [4.871, 1.78, 6.938], [6.568, 8.946, 7.223], [3.129, 4.673, 5.799], [11.569, 11.223, 2.275], [2.244, 4.799, 8.049], [8.083, 10.548, 1.85], [10.378, 1.739, 11.688], [1.115, 9.627, 4.288]]}}, "run_times": ["melt and quenches on learned NEPs in LAMMPS, and an anneal on PET-MAD-S 1.6, 6 runs (100 atoms): 2,265 to 2,629 s each on 4 vCPUs (Intel Xeon).", "r²SCAN+rVV10 relaxation in VASP, 6 runs (100 atoms): 447 to 1,144 s each on 16 vCPUs (AMD EPYC).", "r²SCAN response to a field in VASP, 2 runs (100 atoms): 1,605 to 3,091 s each on 16 vCPUs (AMD EPYC, Intel Xeon).", "r²SCAN+rVV10 force constants in VASP, 2 runs (100 atoms): 826 to 873 s each on 16 vCPUs (AMD EPYC).", "r²SCAN+rVV10 elastic constants in VASP, 6 runs (100 atoms): 1,122 to 1,852 s each on 16 vCPUs (AMD EPYC, Intel Xeon).", "HSE06 levels in VASP, 4 runs (100 atoms): 111 to 204 s each on 16 vCPUs (AMD EPYC, Intel Xeon).", "r²SCAN optical spectrum in VASP, 4 runs (100 atoms): 451 to 651 s each on 16 vCPUs (AMD EPYC, Intel Xeon).", "r²SCAN response to a field in VASP, with no result, 2 runs: 90 to 245 s each on 16 vCPUs (AMD EPYC)."]}